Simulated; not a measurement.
{"formula": "Ag3Cl3F2", "space_group": "Cm", "property": "electric field gradients and quadrupole couplings", "method": {"name": "r²SCAN", "program": "dft", "known_error": "In our tests on 74 crystals, 83 quadrupole couplings of various elements lay typically 10% from the measured ones, and within 25% four times in five, though small ones can be far off."}, "notes": ["The gradients are for atoms at rest. Vzz is the tensor's principal value of largest size. A coupling is the size of eQVzz/h, for the isotope's tabulated quadrupole moment Q (Stone, IAEA, INDC(NDS)-0833, 2021). A site's number counts its element's sites in the structure's order."], "caution": "Some of these results are doubtful; see the notes after them.", "structure": {"cell": {"a": 12.318, "b": 4.943, "c": 11.898, "beta": 90.88}, "sites": [["Ag", "2a", 0, 0, 0], ["Ag", "2a", 0.0236, 0, 0.4015], ["Ag", "2a", 0.0529, 0, 0.713], ["Ag", "2a", 0.6628, 0, 0.2206], ["Ag", "2a", 0.703, 0, 0.9006], ["Ag", "2a", 0.7331, 0, 0.5176], ["Cl", "2a", 0.0728, 0, 0.1964], ["Cl", "2a", 0.2036, 0, 0.5057], ["Cl", "2a", 0.6401, 0, 0.703], ["Cl", "2a", 0.8032, 0, 0.0765], ["Cl", "2a", 0.8374, 0, 0.3384], ["Cl", "2a", 0.8818, 0, 0.8228], ["F", "2a", 0.139, 0, 0.879], ["F", "2a", 0.5602, 0, 0.9938], ["F", "2a", 0.5771, 0, 0.3765], ["F", "2a", 0.9511, 0, 0.5641]], "relaxed_in": "r²SCAN", "starting_structure": "a calculated one from the Alexandria database"}, "values": {"sites": {"Ag1": {"Vzz_1e21_V_per_m2": -5.82, "asymmetry": 0.89}, "Ag2": {"Vzz_1e21_V_per_m2": -9.65, "asymmetry": 0.24}, "Ag3": {"Vzz_1e21_V_per_m2": 9.67, "asymmetry": 0.42}, "Ag4": {"Vzz_1e21_V_per_m2": -6.41, "asymmetry": 0.98}, "Ag5": {"Vzz_1e21_V_per_m2": -9.84, "asymmetry": 0.35}, "Ag6": {"Vzz_1e21_V_per_m2": -2.75, "asymmetry": 0.31}, "Cl1": {"Vzz_1e21_V_per_m2": 16.7, "asymmetry": 0.5, "Vzz_axis": "along c", "isotope": "35Cl", "quadrupole_coupling_size_MHz": 33.1, "highest_NQR_line_MHz": 17.2}, "Cl2": {"Vzz_1e21_V_per_m2": -13.4, "asymmetry": 0.73, "Vzz_axis": "at 88° to its shortest bond (to Ag)", "isotope": "35Cl", "quadrupole_coupling_size_MHz": 26.4, "highest_NQR_line_MHz": 14.3}, "Cl3": {"Vzz_1e21_V_per_m2": 16.2, "asymmetry": 0.2, "Vzz_axis": "along c", "isotope": "35Cl", "quadrupole_coupling_size_MHz": 32.1, "highest_NQR_line_MHz": 16.2}, "Cl4": {"Vzz_1e21_V_per_m2": -19.0, "asymmetry": 0.22, "Vzz_axis": "along b", "isotope": "35Cl", "quadrupole_coupling_size_MHz": 37.5, "highest_NQR_line_MHz": 18.9}, "Cl5": {"Vzz_1e21_V_per_m2": 20.0, "asymmetry": 0.85, "Vzz_axis": "towards a neighbouring Ag", "isotope": "35Cl", "quadrupole_coupling_size_MHz": 39.4, "highest_NQR_line_MHz": 22.0}, "Cl6": {"Vzz_1e21_V_per_m2": 22.1, "asymmetry": 0.65, "Vzz_axis": "towards a neighbouring Ag", "isotope": "35Cl", "quadrupole_coupling_size_MHz": 43.7, "highest_NQR_line_MHz": 23.3}, "F1": {"Vzz_1e21_V_per_m2": -4.57, "asymmetry": 1.0}, "F2": {"Vzz_1e21_V_per_m2": 10.5, "asymmetry": 0.38}, "F3": {"Vzz_1e21_V_per_m2": 7.09, "asymmetry": 0.23}, "F4": {"Vzz_1e21_V_per_m2": 12.2, "asymmetry": 0.68}}}, "ground_state": {"method": "r²SCAN", "program": "dft", "energy_above_hull_meV_per_atom": 53, "magnetic_order": "none"}, "notes_on_the_results": {"notes": ["By Löwdin's projections, Cl4's p orbital along the axis of Vzz holds 1.99 electrons, and the two across it 1.70 each on average; Cl5's p orbital along the axis of Vzz holds 1.61 electrons, and the two across it 1.90 each on average; Cl6's p orbital along the axis of Vzz holds 1.59 electrons, and the two across it 1.91 each on average. These counts move charge from anions to cations, so they compare only between sites with like neighbours, and to about 0.03 electron. In our tests such counts followed large changes of a gradient, but not always those of about 10%.", "Where the asymmetry is near 1, Vzz's sign and axis say little.", "The remaining notes are on the crystal's structure and ground state.", "In r²SCAN, a gap as narrow as this crystal's is often half the real one, or less."]}, "run_times": {"this_property": ["r²SCAN single point with electric field gradients, 2 runs (16 atoms): 31 s (240 k-points) and 92 s (588 k-points) on 16 vCPUs (Intel Xeon).", "r²SCAN single point (16 atoms, 240 k-points): 55 s on 16 vCPUs (Intel Xeon).", "Together these used 47 vCPU-minutes."]}}